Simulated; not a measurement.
{"formula": "Ca2Pd2Au5In", "space_group": "P4/mbm", "property": "optical response and colour of a metal", "method": {"name": "r²SCAN", "program": "dft", "known_error": "In our tests on 21 metals, its reflectance near 633 nm missed the measured one by 4 percentage points in the median, but by 19 to 28 in copper, TiN and AuAl₂, and in an earlier test by 38 in VN."}, "notes": ["The spectrum is that of independent particles, without local fields or spin–orbit coupling. The free electrons' damping isn't calculated, but taken as 0.1 eV. The transitions between bands are smeared by 0.1 eV, and their lifetimes, which would smooth peaks and dips, are left out.", "A reflectance is a flat surface's at normal incidence, and the colour is that of its mirror reflection in daylight. They and ε are means over polarisations. The film is free-standing and has that mean ε, and the sunlight is AM1.5G. The sphere is far smaller than the wavelength, and a value for a range is a mean over photon energy.", "r²SCAN puts the filled d bands of Au too high, so any transitions from them begin too low, in a true metal by some tenths of an eV.", "The lowest plasmon is taken as the first energy at which ε₁ rises through zero with an ε₂ under 2, or under 5 if that zero is sharp. The strongest peak of energy loss can lie far higher. Over 8 eV ε₁ often grazes zero, so the plasmon can be many eV wide, and another zero could have counted. Its energy hasn't been tested against measurement."], "values": {"unscreened_plasma_energy_of_free_electrons_eV": 4.76, "least_unscreened_plasma_energy_over_polarisations_eV": 4.52, "polarisation_of_plasmon_and_onset": "along c", "lowest_plasmon_eV": 10.28, "interband_onset_eV": null, "reflectance_percent": {"450 nm": 51, "550 nm": 59, "633 nm": 69, "650 nm": 70}, "permittivity_at_633_nm": {"ε1": -10, "ε2": 11}, "interband_ε2": {"0.5 eV": 91, "0.75 eV": 60, "1 eV": 53, "1.25 eV": 27, "1.5 eV": 19, "2 eV": 10, "3 eV": 8.8, "5 eV": 4.8}, "plasmonic_quality_−ε1/ε2_at_633_nm": 0.98, "colour_CIELAB": {"L*": 81, "a*": 5, "b*": 8, "C*": 10}, "sunlight_absorbed_by_an_opaque_piece_percent": 31, "daylight_through_a_10_nm_film_percent": 38, "width_of_hyperbolic_range_eV": 0.0, "absorption_of_a_small_sphere_in_water_um2_per_um3": {"400 to 700 nm": 25, "700 to 1350 nm": 3.4}, "mean_interband_ε2_from_800_to_2500_nm": 47}, "structure": {"cell": {"a": 9.76, "c": 4.159}, "sites": [["Ca", "4g", 0.1716, 0.6716, 0], ["Pd", "4g", 0.3731, 0.8731, 0], ["Au", "2c", 0, 0.5, 0.5], ["Au", "8j", 0.0616, 0.2029, 0.5], ["In", "2a", 0, 0, 0]], "relaxed_in": "r²SCAN", "starting_structure": "a calculated one from the Alexandria database"}, "ground_state": {"method": "r²SCAN", "program": "dft", "energy_above_hull_meV_per_atom": 65, "magnetic_order": "none"}, "notes_on_the_results": {"notes": ["The free electrons' plasma energy is 4.76 eV (4.5 across c and 5.2 along c). The plasmon is given for light polarised along c, where the crystal conducts best. That polarisation's ε₁ first rises through zero at 6.16 eV, but with an ε₂ of 3.4 that is too damped to count as a plasmon. With such a loss a zero counts only if its width is under a fifth of its energy, and this one's width is more than that energy. The lowest zero that is sharp, or has little loss, is the plasmon at 10.28 eV.", "For light polarised along c, the ε₂ of the transitions between bands is already over 1 at 0.3 eV, the lowest energy that is looked at, so no onset is given. A clear window, in which it stays under 1 just above the plasmon, is looked for only where the plasmon lies under 5 eV.", "The absorption of a small sphere of it in water has no strong, clear peak between 0.5 and 5 eV, but rises to 84 μm² per μm³ by 5 eV. The sphere's plasmon needs ε₁ near −3.5 and a small ε₂.", "From 6.69 eV to 7.49 eV, ε₁ is negative for one polarisation and positive for another, and that is the widest of several such stretches. But to count as hyperbolic it has to be larger in size than ε₂ in both, and no such range is 0.05 eV wide. Within that stretch it comes nearest at 6.88 eV, where ε is −0.90 + 3.6i across c and 0.19 + 3.3i along c."]}, "run_times": {"this_property": ["r²SCAN single point with independent-particle optics (20 atoms, 192 k-points, 96-point k-mesh for the optics, 321 bands, k·p interpolation between the k-points): 11 min on 4 vCPUs (Intel Xeon)."]}}